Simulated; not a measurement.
{"formula": "Rb3PrAc2S6", "space_group": "C2/m", "property": "relaxed structure and formation energy", "method": {"name": "r²SCAN+rVV10", "program": "our DFT code", "known_error": "On compounds with a large volume per atom in our tests, it missed measured formation enthalpies by 0.06 eV per atom and volumes by 1.7% on average."}, "notes": ["A learned potential took the relaxation's first steps, and DFT finished it. No distortion of lower symmetry was looked for, except any that an order of spins or orbitals brings, so the crystal may be unstable against one.", "The values with spin–orbit coupling rest on a further run, with no atom moved. All the others leave it out. In our tests on six compounds, our DFT code and VASP differed by 0.01 eV per atom on average in the coupling's effect on the formation energy.", "The hull is built from a list of measured and predicted phases of these elements, in the same method. Most of those were relaxed by a learned potential and then loosely by DFT, which in a few left the potential's cell as it was.", "A label such as Rb1 counts that element's sites, in the structure's order.", "The formation energy is relative to bcc Rb, double hcp Pr, fcc Ac and orthorhombic S₈.", "Our list of phases has no other structure of this formula, so none was compared.", "Pr is calculated as trivalent, with its 4f electrons held in the core, so their moment and levels are left out. Its PAW file is pslibrary's, regenerated with an added f projector that was set by agreement with VASP.", "Holding 4f in the core leaves false steps in formation energy from one lanthanide to the next. The energy above the hull mostly cancels these steps. A frozen 4f shell overstates the lanthanides' contraction. In our r²SCAN tests against measured cells, insulators' volumes were typically 2% too large with Pr or Nd and 1 to 2% too small with Dy to Tm, against 0.5% too large with Y, La or Lu.", "Actinium has no stable isotope, so this crystal is radioactive.", "The gap in r²SCAN+rVV10 is usually too narrow, but the 4f levels that are left out, above all Pr's and Tb's, can really lie inside a wide gap, and make the real one narrower still.", "Its values with spin–orbit coupling are our DFT code's without it, plus the changes that VASP finds in r²SCAN, since our DFT code can't add it with our PAW files that hold 4f electrons in the core."], "values": {"formation_energy_eV_per_atom": -2.157, "energy_above_hull_meV_per_atom": 5, "band_gap_eV": 2.91, "gap_is_direct": false, "least_direct_gap_eV": 2.98, "density_g_per_cm3": 4.58, "volume_Å3_per_atom": 31.52, "magnetic_order_without_4f_moments": "none", "formation_energy_with_spin_orbit_eV_per_atom": -2.144, "band_gap_with_spin_orbit_eV": 2.84, "least_direct_gap_with_spin_orbit_eV": 2.94, "dimensions_of_bonding": 3, "is_polar": false, "nearest_neighbours_Å": {"Pr–S": 2.9, "Ac–S": 2.99, "Rb–S": 3.34}, "neighbours": {"Rb1": "6 S (2 at 3.36 and 4 at 3.43 Å) [RbS₆ octahedron, angles 79 to 101°]", "Rb2": "6 S at 3.34 to 3.44 Å [RbS₆ octahedron, angles 78 to 100°]", "Pr": "6 S (2 at 2.90 and 4 at 2.92 Å) [PrS₆ octahedron, angles 83 to 97°]", "Ac": "6 S (3 at 2.99, 2 at 3.00 and 1 at 3.01 Å) [AcS₆ octahedron, angles 84 to 96°]", "S1": "1 Pr at 2.90 Å, 2 Ac at 2.99 Å and 3 Rb (2 at 3.35 and 1 at 3.44 Å)", "S2": "3 Ac (2 at 3.00 and 1 at 3.01 Å) and 3 Rb (1 at 3.36 and 2 at 3.37 Å)", "S3": "2 Pr at 2.92 Å, 1 Ac at 2.99 Å and 3 Rb (1 at 3.34 and 2 at 3.43 Å)"}, "lowest_mixture_of_other_formulas": [{"formula": "RbAcS2", "space_group": "R-3m", "share_of_atoms": 0.667, "formation_energy_eV_per_atom": -2.184, "structure_is_by_analogy": true}, {"formula": "RbPrS2", "space_group": "R-3m", "share_of_atoms": 0.333, "formation_energy_eV_per_atom": -2.118, "structure_is_from": "the Materials Project"}], "energy_above_that_mixture_meV_per_atom": 5}, "structure": {"cell": {"a": 19.791, "b": 4.366, "c": 9.153, "beta": 106.95}, "sites": [["Rb", "2a", 0, 0, 0], ["Rb", "4i", 0.3333, 0, 0.6661], ["Pr", "2c", 0, 0, 0.5], ["Ac", "4i", 0.3351, 0, 0.1701], ["S", "4i", 0.153, 0, 0.6009], ["S", "4i", 0.176, 0, 0.0603], ["S", "4i", 0.4927, 0, 0.2837]], "relaxed_in": "r²SCAN+rVV10", "before_relaxation": {"source": "a calculated one from the Alexandria database", "space_group": "C2/m", "cell": {"a": 20.004, "b": 4.397, "c": 9.255, "beta": 107.3}, "sites": [["Rb", "2a", 0, 0, 0], ["Rb", "4i", 0.3337, 0, 0.6663], ["Pr", "2c", 0, 0, 0.5], ["Ac", "4i", 0.3349, 0, 0.1699], ["S", "4i", 0.152, 0, 0.6028], ["S", "4i", 0.1766, 0, 0.058], ["S", "4i", 0.4918, 0, 0.2857]]}}, "notes_on_the_results": {"notes": ["Through its 6 S, Pr shares edges with 2 Pr and 4 Ac. Through its 6 S, Ac shares edges with 2 Pr and 4 Ac. That count leaves out Rb.", "No moments survive from a start with parallel spins.", "The band gap is indirect, from Γ to the zone-boundary point k = (1, 0, 0). The least direct gap lies at the zone-boundary point k = (1, 0, 0). Here k is in the reciprocal axes of the conventional cell.", "In VASP's r²SCAN, the gap with spin–orbit coupling is 2.90 eV, against 2.97 eV without it."]}, "run_times": {"relaxation_and_ground_state": ["The learned potential PET-OMat, first guess at the structure, which DFT may not use (12 atoms): 9 s on 4 vCPUs (AMD EPYC).", "Our DFT code, r²SCAN+rVV10 single point (12 atoms, 24 k-points, spin-polarised): 75 s on 4 vCPUs (Intel Xeon).", "Our DFT code, r²SCAN+rVV10 single point (12 atoms, 108 k-points): 10 s on 16 vCPUs (AMD EPYC).", "Our DFT code, r²SCAN+rVV10 relaxation (12 atoms, 24 k-points, 6 steps): 79 s on 16 vCPUs (Intel Xeon).", "Our DFT code, r²SCAN+rVV10 single point with band energies, 2 runs (12 atoms, 24 k-points): 7 s (bands at 25 k-points) and 18 s (bands at 65 k-points) on 16 vCPUs."]}}